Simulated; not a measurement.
{"formula": "Cu2ZnSnSe4", "space_group": "I-42m", "property": "the optical frequencies, with the atoms that move in each", "method": {"name": "lattice dynamics at Γ, starting from the crystal as relaxed in r²SCANh", "program": "our DFT code", "as_run": ["Our DFT code calculated the vibrations at Γ by perturbation theory in r²SCANh, for the relaxed crystal. The force constants come from a coarser k-mesh than usual, on which soft polar vibrations come out too soft."], "in_general": "The harmonic frequencies at the zone centre of the primitive cell are calculated in the ground state's own method and magnetic order, for a metal or an insulator. They leave out the longitudinal shift, anharmonicity and the rest of the zone, so they can't show that a crystal is stable. Against 15 or more crystals' measurements, r²SCAN's and HSE06's highest frequency was typically 2 or 3% off, more if soft. Our DFT code gives the force constants, or VASP the forces on displaced atoms, from which our own scripts take them. The scripts impose the crystal's symmetry and the acoustic sum rule, and find the modes."}, "caution": "Some of these results are doubtful; see the notes after them.", "values": {"lowest_optical_vibration_at_Γ_in_cm⁻¹": null, "highest_vibration_at_Γ_without_the_longitudinal_shift_in_cm⁻¹": null}, "structure": {"cell": {"a": 5.68, "c": 11.417}, "sites": [["Cu", "4d", 0, 0.5, 0.25], ["Zn", "2a", 0, 0, 0], ["Sn", "2b", 0, 0, 0.5], ["Se", "8i", 0.2426, 0.2426, 0.133]], "relaxed_in": "r²SCANh", "starting_structure": "a calculated one from the Materials Project"}, "notes_on_the_results": {"notes": ["Our DFT code calculated the vibrations at Γ by perturbation theory in r²SCANh, for the relaxed crystal. The force constants come from a coarser k-mesh than usual, on which soft polar vibrations come out too soft.", "This tool's values are printed only as calculated, and are too unsure to count as results. It has a soft vibration that may be polar, which may need a finer k-mesh than is used for a cell of this size.", "Optical vibrations at Γ in cm⁻¹, each with the element that has the largest share of its kinetic energy: 57 (×2, 36% Cu), 66 (75% Cu), 81 (35% Zn), 87 (×2, 39% Cu), 143 (79% Cu), 150 (×2, 55% Cu), 172 (100% Se), 179 (×2, 51% Se), 181 (100% Se), 193 (100% Se), 195 (×2, 62% Se), 203 (75% Se), 220 (50% Se), 224 (×2, 60% Se), 237 (56% Se).", "Each element's frequency in cm⁻¹, if one of its atoms moved in every primitive cell, all in step, with the other atoms held, as a root mean square over sites and directions: Cu 127, Zn 152, Sn 159 and Se 169. The root mean square of all the frequencies at Γ, with the three acoustic ones as zero, is 156 cm⁻¹."], "on_the_method": {"caveats": ["This is the stannite ordering. Neutron studies find the kesterite ordering, with Cu and Zn partly mixed."]}}, "run_times": {"this_calculation": ["Our DFT code, r²SCANh DFPT Γ-point phonons with their ground state (8 atoms, 32 k-points): 15 min on 16 vCPUs (Intel Xeon)."]}}